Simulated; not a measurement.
{"formula": "Th2NpN5", "space_group": "C2/c", "property": "Bader charges", "method": {"name": "r²SCAN, with Bader's analysis of the density", "program": "our DFT code", "known_error": "In our tests on over 100 crystals, our DFT code's and VASP's mean charges of an element differed by 0.01 e in the median, and by about 0.3 e at most, in perchlorates, where our DFT code's match a calculation with all the electrons."}, "notes": ["Sites are numbered by element in the order of the structure's list, and are given only where an element's atoms differ by 0.05 e or more.", "A Bader charge is not an oxidation state: in a salt it's usually smaller, and in an alloy it also counts how the atoms share the space.", "Our own script averages the atoms' charges, and gives any maximum of the density on a bond between two like atoms of a non-metal or metalloid to those atoms.", "The values leave out spin–orbit coupling.", "The remaining notes are on the crystal's structure and ground state.", "The ground state's two gaps alone don't show whether spin–orbit coupling has inverted the bands.", "With spin–orbit coupling a gap in r²SCAN is usually too narrow, unless the bands are inverted, so it needn't be nearer the real one than the gap without."], "structure": {"cell": {"a": 11.782, "b": 5.646, "c": 7.923, "beta": 110.58}, "sites": [["Th", "8f", 0.1686, 0.4662, 0.3292], ["Np", "4a", 0, 0, 0], ["N", "4e", 0, 0.1714, 0.25], ["N", "8f", 0.1294, 0.2272, 0.0273], ["N", "8f", 0.156, 0.2511, 0.6009]], "relaxed_in": "r²SCAN", "starting_structure": "a calculated one from the Alexandria database"}, "values": {"mean_charges_e": {"Th": 2.48, "Np": 2.44, "N": -1.48}, "charges_of_unlike_sites_e": {"N1": -1.42, "N2": -1.41, "N3": -1.58}, "mean_basin_volumes_Å3": {"Th": 19.0, "Np": 14.6, "N": 14.2}}, "ground_state": {"method": "r²SCAN", "program": "our DFT code", "energy_above_hull_meV_per_atom": 65, "magnetic_order": "none"}, "notes_on_the_results": {"notes": ["The remaining notes are on the crystal's structure and ground state.", "At its size, the gap in r²SCAN is typically 20 to 40% too narrow, by our tests, and can be under half the real one."]}, "run_times": {"this_property": ["Our DFT code, r²SCAN single point with Bader charges (16 atoms, 200 k-points): 17 s on 16 vCPUs (Intel Xeon)."]}}